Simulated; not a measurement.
{"formula": "Y3MgRh2", "space_group": "Ibam", "property": "plasma frequency and Fermi velocity", "method": {"name": "r²SCAN", "program": "The DFT code and BoltzTraP2 26.3.1", "known_error": "In our tests on 28 metals, its plasma frequencies missed the measured ones by 13% in the median and were mostly too high, most of all in the magnets Fe and FeSn, at 1.7 and 2.6 times the measured."}, "notes": ["BoltzTraP2 interpolated the bands from 795 irreducible k-points. The sums over the Fermi surface are at 300 K, without spin–orbit coupling. The plasma frequency is Drude's, unscreened. All electrons are taken to have one mean free path λ, which isn't calculated. Correlations that make electrons heavier are left out."], "values": {"plasma_frequency_eV": 2.66, "rms_fermi_velocity_1e5_m_per_s": 3.9, "resistivity_times_mean_free_path_1e-16_ohm_m2": 28.5, "lowest_plasma_frequency_eV": 2.33, "highest_plasma_frequency_eV": 3.12, "resistivity_times_mean_free_path_along_best_axis_1e-16_ohm_m2": 21.5, "resistivity_times_mean_free_path_along_worst_axis_1e-16_ohm_m2": 38.3}, "structure": {"cell": {"a": 6.529, "b": 13.095, "c": 7.037}, "sites": [["Y", "4a", 0, 0, 0.25], ["Y", "8g", 0, 0.2798, 0.25], ["Mg", "4d", 0.5, 0, 0], ["Rh", "8j", 0.2072, 0.1374, 0]], "relaxed_in": "r²SCAN", "starting_structure": "a calculated one from the Alexandria database"}, "ground_state": {"method": "r²SCAN", "program": "dft", "energy_above_hull_meV_per_atom": 88, "magnetic_order": "none"}, "notes_on_the_results": {"notes": ["The plasma frequency is 3.12 eV along a, 2.45 along c and 2.33 along b, with a root mean square of 2.66. On their own k-mesh, these sums have 0.45 states per eV and atom at the Fermi level.", "The resistivity times λ is 21.5 × 10⁻¹⁶ Ω m² along a, 30.6 along c and 38.3 along b, with a harmonic mean of 28.5."]}, "run_times": {"this_property": ["r²SCAN single point with band energies, 7 runs (12 atoms, 147 k-points): from 9 s (bands at 129 k-points) to 61 s (bands at 795 k-points) on 16 vCPUs, summing to 3.5 min.", "BoltzTraP2, band interpolation and Boltzmann transport, 4 runs (12 atoms, 7 bands): from 2 s (48 irreducible k-points) to 6 s (795 irreducible k-points) on 4 vCPUs (AMD EPYC), summing to 14 s.", "Together these used 56 vCPU-minutes."]}}